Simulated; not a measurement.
{"formula": "SrCoWO6", "space_group": "C2", "property": "phonon spectrum", "method": {"name": "harmonic phonons by finite displacements in r²SCAN+U", "program": "Our DFT code for the forces and phonopy 4.13 for the interpolation, with our own scripts for the force constants and sums", "known_error": "In our tests of r²SCAN, 11 of 136 crystals with a measured structure had an imaginary mode, and in 7 crystals whose lowest mode was at 20i to 73i cm⁻¹, VASP's lay within 9 cm⁻¹ of it."}, "notes": ["The force constants are from frozen waves at 6 distinct wavevectors, on a superlattice that is at least 10 Å across.", "The LO–TO splitting is from Born charges and ε∞ found by perturbation theory in our DFT code with PBEsol+U, on the crystal as relaxed in PBEsol+U, with a U of 3.32 eV on Co and 6.2 eV on W, so the longitudinal modes and the highest frequency are less sure than the rest.", "The zone's boundary is listed only where a wave doubles the cell.", "The dispersion's lines are in the reciprocal axes of the conventional cell, and run from Γ up to the wave that doubles the primitive cell. A point with * is interpolated, which is least sure for the lowest branches, and can make a real mode imaginary. At ζ = 0 the longitudinal modes have their shift for that direction.", "A negative frequency is an imaginary one.", "Wavevectors q are in the reciprocal axes of the conventional cell. After ≡ comes the shortest equivalent one.", "The values leave out spin–orbit coupling.", "The remaining notes are on the crystal's structure and ground state.", "The crystal's structure is within 0.1 Å of space group P312.", "In our tests on oxides, the gap in r²SCAN with a U missed measured ones by 0.5 eV on average, and was about as often too wide as too narrow.", "r²SCAN+U can choose the wrong magnetic order, or give one to a crystal that really has none.", "With a U, an order of the d orbitals can distort a crystal far more than it really does."], "caution": "Some of these results are doubtful; see the notes after them.", "structure": {"cell": {"a": 5.07, "b": 8.701, "c": 5.371, "beta": 90.54}, "sites": [["Sr", "2a", 0, 0, 0], ["Co", "2b", 0, 0.6697, 0.5], ["W", "2b", 0, 0.3324, 0.5], ["O", "4c", 0.114, 0.5036, 0.6977], ["O", "4c", 0.1871, 0.8057, 0.6977], ["O", "4c", 0.1957, 0.1925, 0.7009]], "relaxed_in": "r²SCAN+U (U = 2.3 eV on Co and 3 eV on W)", "starting_structure": "a calculated one from the Alexandria database"}, "values": {"has_imaginary_modes": true, "most_imaginary_frequency_cm-1": -24, "most_imaginary_at": "q = (1/2, 1/2, 1/2)", "highest_frequency_cm-1": 803, "optical_frequencies_at_gamma_cm-1": [78, 118, 119, 154, 174, 190, 262, 276, 282, 288, 360, 360, 437, 440, 495, 512, 538, 562, 595, 610, 621, 656, 656, 803], "frequencies_at_zone_boundary_cm-1": {"q = (1/2, 1/2, 1/2)": [-24, 60, 107, 122, 122, 139, 171, 184, 196, 234, 251, 278, 300, 332, 359, 458, 482, 502, 524, 561, 583, 602, 611, 633, 673, 692, 798], "q = (1, 0, 1/2) ≡ (0, 1, 1/2)": [21, 54, 100, 122, 127, 149, 160, 164, 186, 255, 268, 280, 292, 336, 354, 464, 472, 505, 537, 542, 575, 609, 618, 631, 676, 687, 800], "q = (1/2, 1/2, 0)": [39, 53, 90, 101, 133, 138, 172, 181, 213, 237, 256, 282, 298, 326, 353, 459, 488, 494, 524, 560, 578, 604, 617, 640, 657, 722, 798], "q = (1, 0, 0) ≡ (0, 1, 0)": [40, 76, 95, 96, 136, 145, 164, 169, 188, 255, 276, 283, 289, 325, 347, 468, 471, 483, 536, 549, 568, 610, 618, 644, 660, 722, 800], "q = (0, 0, 1/2)": [59, 59, 90, 103, 103, 134, 157, 176, 187, 264, 272, 286, 287, 366, 367, 441, 450, 499, 513, 540, 570, 599, 621, 645, 646, 684, 802]}, "dispersion_cm-1": {"(ζ, 0, 0)": {"ζ = 0": [0, 0, 0, 82, 119, 122, 159, 190, 196, 274, 282, 288, 289, 360, 361, 437, 485, 512, 537, 562, 587, 607, 620, 621, 656, 707, 803], "ζ = 1/2*": [62, 75, 97, 106, 126, 138, 164, 189, 205, 236, 253, 297, 301, 323, 343, 466, 486, 493, 515, 554, 593, 612, 615, 618, 671, 720, 799], "ζ = 1": [40, 76, 95, 96, 136, 145, 164, 169, 188, 255, 276, 283, 289, 325, 347, 468, 471, 483, 536, 549, 568, 610, 618, 644, 660, 722, 800]}, "(0, ζ, 0)": {"ζ = 0": [0, 0, 0, 78, 118, 128, 154, 174, 201, 262, 276, 285, 302, 360, 360, 440, 452, 495, 538, 551, 595, 610, 617, 628, 657, 708, 803], "ζ = 1/12*": [-4, 10, 19, 79, 118, 127, 155, 175, 201, 262, 276, 285, 303, 360, 360, 440, 453, 495, 538, 551, 594, 610, 617, 629, 657, 708, 803], "ζ = 1/2*": [24, 53, 82, 107, 116, 118, 152, 178, 192, 260, 279, 280, 303, 343, 350, 451, 460, 493, 539, 548, 577, 613, 617, 638, 660, 715, 802], "ζ = 1": [40, 76, 95, 96, 136, 145, 164, 169, 188, 255, 276, 283, 289, 325, 347, 468, 471, 483, 536, 549, 568, 610, 618, 644, 660, 722, 800]}, "(0, 0, ζ)": {"ζ = 0": [0, 0, 0, 117, 119, 121, 173, 180, 190, 262, 282, 288, 295, 360, 361, 437, 441, 497, 512, 538, 562, 597, 621, 656, 656, 677, 803], "ζ = 1/4*": [37, 39, 64, 112, 112, 127, 164, 180, 186, 263, 278, 286, 292, 362, 365, 439, 445, 498, 512, 539, 566, 598, 621, 649, 653, 681, 803], "ζ = 1/2": [59, 59, 90, 103, 103, 134, 157, 176, 187, 264, 272, 286, 287, 366, 367, 441, 450, 499, 513, 540, 570, 599, 621, 645, 646, 684, 802]}}, "density_of_states": {"bin_width_cm-1": 50, "percent_of_modes": [3, 8, 11, 9, 5, 11, 5, 3, 0, 10, 6, 6, 10, 5, 2, 2, 2], "percent_imaginary": 0.1}, "mean_frequency_cm-1": null, "zero_point_energy_meV_per_atom": null, "vibrational_entropy_J_per_K_mol_atoms": null, "isochoric_heat_capacity_J_per_K_mol_atoms": null}, "ground_state": {"method": "r²SCAN+U", "program": "our DFT code", "energy_above_hull_meV_per_atom": 130, "magnetic_order": "antiferromagnetic"}, "notes_on_the_results": {"notes": ["There are imaginary modes at 1 of the 6 wavevectors that were calculated. The lowest calculated mode is 24i cm⁻¹ at q = (1/2, 1/2, 1/2). It has 40% of its kinetic energy on W, 35% on Sr and 21% on O. O moves furthest. So the crystal would probably distort at 0 K, unless zero-point motion prevents it. Heat can make such a structure stable, which harmonic phonons can't show.", "The optical frequencies at Γ are without the shift of the longitudinal modes, which takes none above the highest.", "The sums over the modes don't count as values, since they need every mode to be real. With every imaginary mode taken as a real one of the same size, the sums over the zone give a mean frequency of 370 cm⁻¹, a zero-point energy of 68.9 meV per atom, and at 298 K an entropy of 20.6 and a heat capacity of 18.6 J/(K·mol of atoms). The lowest gap in the spectrum runs from 367 to 437 cm⁻¹.", "The forces are those of its calculated antiferromagnetic order at 0 K.", "Its d or f orbitals are ordered, and how its modes split depends on which of their states the search found.", "The remaining notes are on the crystal's structure and ground state.", "The crystal's relaxation began in space group P312 with 9 atoms in the primitive cell, and didn't keep that symmetry."]}, "run_times": {"this_property": ["Our DFT code, r²SCAN+U single point, 128 runs (spin-polarised): from 10 s (18 atoms, 108 k-points) to 2.4 min (36 atoms, 54 k-points) on 16 vCPUs, summing to 1.9 h.", "Our DFT code, PBEsol+U single point, 4 runs (18 atoms, spin-polarised): from 14 s (24 k-points, light settings) to 30 s (36 k-points) on 4 vCPUs (Intel Xeon), summing to 80 s.", "Our DFT code, PBEsol+U single point (18 atoms, 180 k-points, spin-polarised): 23 s on 16 vCPUs (Intel Xeon).", "Our DFT code, PBEsol+U search for the lowest filling of the orbitals, 2 runs (18 atoms, 12 k-points, spin-polarised, light settings): 12 to 69 s each on 4 vCPUs (Intel Xeon).", "Our DFT code, PBEsol+U relaxation (18 atoms, 36 k-points, spin-polarised, 8 steps): 26 s on 16 vCPUs (Intel Xeon).", "Our DFT code, PBEsol+U single point with band energies, 2 runs (18 atoms, 180 k-points, spin-polarised): 19 s (bands at 78 k-points) and 22 s (bands at 15 k-points) on 16 vCPUs.", "Our DFT code, PBEsol+U DFPT permittivity and Born charges with their ground state (18 atoms, 96 k-points, 384-point k-mesh for the field's response in a reduced basis, spin-polarised): 3.8 min on 16 vCPUs (AMD EPYC).", "phonopy, phonon spectrum and thermal properties from given force constants (9 atoms): 5 s on 4 vCPUs (AMD EPYC).", "phonopy, phonon density of states from given force constants (9 atoms): 3 s on 4 vCPUs (AMD EPYC).", "phonopy, phonon dispersion from given force constants (9 atoms): 2 s on 4 vCPUs (AMD EPYC).", "Together these used 32 vCPU-hours."]}}